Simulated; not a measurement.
{"formula": "Al2O3", "space_group": "C2/m", "property": "Bader charges", "method": {"name": "r²SCAN, with Bader's analysis of the density", "program": "our DFT code", "known_error": "In our tests on over 100 crystals, our DFT code's and VASP's mean charges of an element differed by 0.01 e in the median, and by about 0.3 e at most, in perchlorates, where our DFT code's match a calculation with all the electrons."}, "notes": ["A Bader charge is not an oxidation state: in a salt it's usually smaller, and in an alloy it also counts how the atoms share the space.", "Our own script averages the atoms' charges, and gives any maximum of the density on a bond between two like atoms of a non-metal or metalloid to those atoms.", "The remaining notes are on the crystal's structure and ground state.", "A crystal with this formula and space group has been made, but this one began from another, predicted structure, and needn't have the same arrangement of atoms.", "The gap in r²SCAN is typically 20 to 30% too narrow, by our tests."], "structure": {"cell": {"a": 9.738, "b": 3.261, "c": 7.147, "beta": 104.64}, "sites": [["Al", "4i", 0.115, 0, 0.4313], ["Al", "4i", 0.238, 0, 0.8433], ["O", "4i", 0.0734, 0, 0.6664], ["O", "4i", 0.1923, 0, 0.0869], ["O", "4i", 0.3242, 0, 0.6234]], "relaxed_in": "r²SCAN", "starting_structure": "a calculated one from the Alexandria database"}, "values": {"mean_charges_e": {"Al": 2.58, "O": -1.72}, "mean_basin_volumes_Å3": {"Al": 3.4, "O": 15.8}}, "ground_state": {"method": "r²SCAN", "program": "our DFT code", "energy_above_hull_meV_per_atom": 88, "magnetic_order": "none"}, "notes_on_the_results": {"notes": ["The remaining notes are on the crystal's structure and ground state.", "The crystal lies 88 meV per atom above another structure of this formula, a measured one (COD 2300448) in space group R-3c."]}, "run_times": {"this_property": ["Our DFT code, r²SCAN single point with Bader charges (10 atoms, 384 k-points): 17 s on 4 vCPUs (AMD EPYC)."]}}